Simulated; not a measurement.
{"formula": "Mg2RhBi2", "space_group": "I4_1/amd", "property": "Bader charges", "method": {"name": "r²SCAN+rVV10, with Bader's analysis of the density", "program": "our DFT code", "known_error": "In our tests on over 100 crystals, our DFT code's and VASP's mean charges of an element differed by 0.01 e in the median, and by about 0.3 e at most, in perchlorates, where our DFT code's match a calculation with all the electrons."}, "notes": ["A Bader charge is not an oxidation state: in a salt it's usually smaller, and in an alloy it also counts how the atoms share the space.", "Our own script averages the atoms' charges, and gives any maximum of the density on a bond between two like atoms of a non-metal or metalloid to those atoms.", "Electrons between the atoms, as in an electride, count as an atom's unless the density has a maximum there.", "The values leave out spin–orbit coupling."], "values": {"mean_charges_e": {"Mg": 1.5, "Rh": -1.66, "Bi": -0.68}, "mean_basin_volumes_Å3": {"Mg": 8.2, "Rh": 28.2, "Bi": 38.2}}, "structure": {"origin_choice": 2, "cell": {"a": 4.476, "c": 24.163}, "sites": [["Mg", "8e", 0, 0.25, 0.0663], ["Rh", "4a", 0, 0.75, 0.125], ["Bi", "8e", 0, 0.25, 0.1942]], "relaxed_in": "r²SCAN+rVV10", "starting_structure": "a calculated one from the Alexandria database"}, "ground_state": {"method": "r²SCAN+rVV10", "program": "our DFT code", "energy_above_hull_meV_per_atom": 136, "magnetic_order": "none"}, "run_times": {"this_property": ["Our DFT code, r²SCAN+rVV10 single point with Bader charges (10 atoms, 400 k-points): 53 s on 4 vCPUs (Intel Xeon)."]}}